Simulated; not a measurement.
{"formula": "Rb2NaVI6", "space_group": "C2/m", "property": "relaxed structure and formation energy", "method": {"name": "r²SCAN+U+rVV10 (U = 1 eV on V)", "program": "our DFT code", "known_error": "On oxides and halides with a U in our tests, it missed measured formation enthalpies by 0.03 eV per atom and volumes by 2% on average. Its competing phases and elements may have used any of our builds. Put on one zero, their energies agreed within 0.13 meV per atom in nine of ten, but about one magnetic run in fifty ended in another state."}, "notes": ["A learned potential took the relaxation's first steps, and DFT finished it. No distortion of lower symmetry was looked for, except any that an order of spins or orbitals brings, so the crystal may be unstable against one.", "The values with spin–orbit coupling rest on a further run, with no atom moved and the spins started along c. All the others leave it out. In our tests on six compounds, our DFT code and VASP differed by 0.01 eV per atom on average in the coupling's effect on the formation energy.", "The hull is built from a list of measured and predicted phases of these elements, in the same method. Most of those were relaxed by a learned potential and then loosely by DFT, which in a few left the potential's cell as it was.", "The energies of the metals with a U, and of O₂, F₂ and Cl₂, each have a shift that is fitted to measured formation enthalpies.", "A label such as I1 counts that element's sites, in the structure's order.", "The formation energy is relative to bcc Rb, bcc Na, V's fitted energy and solid I₂.", "Our list of phases has no other structure of this formula, so none was compared.", "In our tests on five chlorides and bromides, the gap in r²SCAN with a U was up to 1.5 eV too narrow.", "With spin–orbit coupling a gap in r²SCAN+U+rVV10 is usually too narrow, so it needn't be nearer the real one than the gap without.", "r²SCAN+U+rVV10 can choose the wrong magnetic order, or give one to a crystal that really has none.", "With a U, an order of the d orbitals can distort a crystal far more than it really does."], "caution": "Some of these results are doubtful; see the notes after them.", "structure": {"cell": {"a": 13.582, "b": 7.961, "c": 7.484, "beta": 102.59}, "sites": [["Rb", "4i", 0.3315, 0, 0.2609], ["Na", "2a", 0, 0, 0], ["V", "2c", 0, 0, 0.5], ["I", "4i", 0.1732, 0, 0.7959], ["I", "8j", 0.0875, 0.2458, 0.3208]], "relaxed_in": "r²SCAN+U+rVV10 (U = 1 eV on V)", "before_relaxation": {"source": "a calculated one, made by putting other elements into a structure from the Materials Project or the Crystallography Open Database and relaxing it with the learned potential PET-OMat", "space_group": "P-3m1", "cell": {"a": 8.222, "c": 7.718}, "sites": [["Rb", "2d", "1/3", "2/3", 0.3369], ["Na", "1a", 0, 0, 0], ["V", "1b", 0, 0, 0.5], ["I", "6i", 0.1601, 0.8399, 0.7117]]}}, "values": {"formation_energy_eV_per_atom": -1.2, "energy_above_hull_meV_per_atom": 21, "band_gap_eV": 1.04, "gap_is_direct": false, "least_direct_gap_eV": 1.07, "density_g_per_cm3": 4.23, "volume_Å3_per_atom": 39.49, "magnetic_order": "ferromagnetic", "kind_of_order_is_decided_in_this_method": false, "net_moment_μB_per_formula_unit": 2.0, "formation_energy_with_spin_orbit_eV_per_atom": -1.185, "band_gap_with_spin_orbit_eV": 0.79, "dimensions_of_bonding": 3, "is_polar": false, "nearest_neighbours_Å": {"V–I": 2.78, "Na–I": 3.07, "Rb–I": 3.67}, "neighbours": {"Rb": "9 I at 3.67 to 4.00 Å", "Na": "6 I (2 at 3.07 and 4 at 3.12 Å) [NaI₆ octahedron, angles 78 to 102°]", "V": "6 I (4 at 2.78 and 2 at 2.86 Å) [VI₆ octahedron]", "I1": "1 V at 2.86 Å, 1 Na at 3.07 Å and 3 Rb (1 at 3.67 and 2 at 4.00 Å)", "I2": "1 V at 2.78 Å, 1 Na at 3.12 Å and 3 Rb (1 at 3.69 and 2 at 3.96 Å)"}, "shortest_distances_of_other_pairs_Å": {"Na–V": 3.74}, "lowest_mixture_of_other_formulas": [{"formula": "RbI", "space_group": "Fm-3m", "share_of_atoms": 0.3, "formation_energy_eV_per_atom": -1.71, "structure_is_from": "the Materials Project"}, {"formula": "VI2", "space_group": "P-3m1", "share_of_atoms": 0.3, "formation_energy_eV_per_atom": -0.774, "structure_is_from": "the Materials Project"}, {"formula": "NaI", "space_group": "Fm-3m", "share_of_atoms": 0.2, "formation_energy_eV_per_atom": -1.472, "structure_is_from": "the Materials Project"}, {"formula": "RbI3", "space_group": "Pnma", "share_of_atoms": 0.2, "formation_energy_eV_per_atom": -0.905, "structure_is_from": "the Materials Project"}], "energy_above_that_mixture_meV_per_atom": 21}, "notes_on_the_results": {"notes": ["Another state ties with parallel spins, which are shown by convention.", "The crystal's relaxation moved far from the starting structure.", "The crystal's relaxation began in space group P-3m1 with 10 atoms in the primitive cell, and didn't keep that symmetry.", "Through its 6 I, Na shares faces with 2 V. Through its 6 I, V shares faces with 2 Na. That count leaves out Rb.", "The magnetic order is undecided, since the lowest states are too close to rank with confidence. The spins lie 7.5 Å or more apart and hardly couple, so they would be paramagnetic at all but the lowest temperatures.", "The gap depends on the order: in r²SCAN+U+rVV10 and on the same k-points, another state, with opposed spins and no net moment, has a gap that is 0.11 eV wider.", "Occupations of the d shells' natural orbitals, out of 1 for each spin, with U = 1 eV on V: V, majority 1.00 × 2, 0.46, 0.29, 0.13 and minority 0.26, 0.22, 0.07, 0.05 × 2.", "The electrons with a U may settle in several states, and this is the lowest that a search found in this cell. The orbitals with a U have less symmetry than the starting structure, and the atoms were free to follow.", "The band gap is indirect, from Γ to the zone-boundary point k = (1, 0, −0.5). Both edges of the gap belong to the majority spin. The least direct gap within one spin lies at Γ. Here k is in the reciprocal axes of the conventional cell."]}, "run_times": {"relaxation_and_ground_state": ["Our DFT code, r²SCAN+U+rVV10 single point (10 atoms, 3×3×3 k-mesh, spin-polarised): 68 s on 4 vCPUs (Intel Xeon).", "Our DFT code, r²SCAN+U+rVV10 search for the lowest filling of the orbitals, 3 runs (10 atoms, 9 k-points, spin-polarised, light settings): 2.8 to 8.0 min each on 4 vCPUs (Intel Xeon), summing to 15 min.", "Our DFT code, r²SCAN+U+rVV10 single point, 17 runs: from 13 s (10 atoms, 18 k-points, light settings) to 57 s (10 atoms, 24 k-points, spin-polarised) on 4 vCPUs (Intel Xeon), summing to 8.5 min.", "Our DFT code, r²SCAN+U+rVV10 single point, 7 runs (20 atoms, spin-polarised, light settings): from 11 s (15 k-points) to 26 s (24 k-points) on 16 vCPUs, summing to 2.4 min.", "Our DFT code, r²SCAN+U+rVV10 relaxation, 8 runs (spin-polarised): from 15 s (10 atoms, 120 k-points, 2 steps) to 2.2 min (20 atoms, 72 k-points, 2 steps) on 16 vCPUs, summing to 8.8 min.", "Our DFT code, r²SCAN+U+rVV10 single point with band energies, 2 runs (10 atoms, 144 k-points, spin-polarised): 20 s (bands at 76 k-points) and 31 s (bands at 31 k-points) on 16 vCPUs.", "Our DFT code, r²SCAN+U+rVV10 single point with band energies (10 atoms, 18 k-points, bands at 11 k-points, spin-polarised): 32 s on 4 vCPUs (Intel Xeon).", "Our DFT code, r²SCAN+U+rVV10+SOC single point with band energies, 2 runs (10 atoms, 18 k-points): 26 s (bands at 11 k-points) and 63 s (with a search for the band edges over many further k-points) on 16 vCPUs (Intel Xeon).", "Together these used 5.3 vCPU-hours."]}}